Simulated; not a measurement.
{"formula": "Er3CuSiS7", "space_group": "P6_3", "property": "surface energy and band edges", "of": {"face": "(1 1 -2 1)", "terminations": ["S, with S at 0.55 Å, Er at 1.08 Å, S at 1.20 Å, Si (out of Er2SiS) at 1.37 Å, S at 1.85 Å, S at 2.14 Å and Er2CuS at 2.61 Å beneath it as cut", "S, with Er2S (out of Er2SiS) at 1.07 Å, Cu at 1.63 Å, S at 1.79 Å, S at 2.09 Å and S at 2.60 Å beneath it as cut"]}, "method": {"name": "r²SCAN on a slab", "program": "our DFT code"}, "notes": ["The cut isn't flat, but goes round some atoms.", "The cut breaks 18.1 Er–S (2.72 to 3.17 Å) bonds per nm², besides 0.8 Cu–Cu (2.85 Å) and 0.8 Er–Cu (3.08 Å) contacts, for the two new faces together.", "The slab's two sides differ, so its energy and stress are their means, and any pair of numbers is in the order of the terminations.", "The slab is bare and stoichiometric. A learned potential (PET-OMat) chose its cut.", "The remaining notes are on the crystal's structure and ground state.", "Er is calculated as trivalent, with its 4f electrons held in the core, so their moment and levels are left out. Its PAW file is pslibrary's, regenerated with an added f projector that was set by agreement with VASP.", "r²SCAN puts Cu's and Ag's filled d levels too high, so such a compound's gap is typically 0.6 to 1.1 eV too narrow, and can close."], "caution": "Some of these results are doubtful; see the notes after them.", "structure": {"cell": {"a": 9.769, "c": 5.693}, "sites": [["Er", "6c", 0.1323, 0.358, 0], ["Cu", "2a", 0, 0, 0.4436], ["Si", "2b", "1/3", "2/3", 0.5891], ["S", "2b", "1/3", "2/3", 0.2196], ["S", "6c", 0.0982, 0.259, 0.4634], ["S", "6c", 0.1048, 0.581, 0.7393]], "relaxed_in": "r²SCAN", "starting_structure": "a calculated one from the Materials Project", "slab": {"atoms": 120, "thickness_A": 18.5, "surface_cell": {"a": 11.31, "b": 11.31, "gamma": 96.9}}}, "values": {"mean_surface_energy_J_per_m2": null, "ionisation_energy_eV": null, "electron_affinity_eV": null}, "ground_state": {"method": "r²SCAN", "program": "our DFT code", "energy_above_hull_meV_per_atom": 0, "magnetic_order_without_4f_moments": "none"}, "notes_on_the_results": {"notes": ["As cut, the slab has an electric field inside, from a polar cut or from charge that passes between its sides, and it wasn't relaxed. Another termination of this face needn't have one. Such a field tilts a slab's levels, and makes its energy depend on its thickness. So its figures are unreliable, and none is given as a value."], "on_the_method": {"known_error": "None applies, since it gives no value."}}, "run_times": {"this_property": ["The learned potential PET-OMat, first guess at the structure, which DFT may not use (24 atoms): 11 s on 4 vCPUs (AMD EPYC).", "The learned potential PET-OMat, screening and relaxations of candidate slabs, 5 runs (at most 128 atoms): from 64 s (1 face) to 8.3 min (13 faces) on 16 vCPUs (AMD EPYC), summing to 15 min.", "Our DFT code, r²SCAN relaxation in a fixed cell, 6 runs (cell with vacuum): from 26 s (48 atoms, 6 k-points, 5 steps) to 79 s (120 atoms, 3 k-points, 6 steps) on 16 vCPUs, summing to 5.9 min.", "Our DFT code, r²SCAN single point, 23 runs: from 12 s (48 atoms, 6 k-points, cell with vacuum) to 15 min (120 atoms, 30 k-points, cell with vacuum) on 16 vCPUs (AMD EPYC), summing to 63 min.", "Our DFT code, r²SCAN single point, 5 runs (24 atoms): from 20 s to 38 s (both of those: 36 k-points) on 4 vCPUs (Intel Xeon), summing to 2.4 min.", "Our DFT code, r²SCAN single point with band energies, 3 runs (bands at 18 k-points, cell with vacuum): from 96 s (72 atoms, 12 k-points) to 5.6 min (120 atoms, 8 k-points) on 16 vCPUs (AMD EPYC), summing to 13 min.", "Our DFT code, r²SCAN single point with band energies (24 atoms, 36 k-points, bands at 1 k-point): 22 s on 4 vCPUs (Intel Xeon).", "Our DFT code, HSE06 single point with band energies (24 atoms, 36 k-points, bands at 4 k-points): 4.3 min on 16 vCPUs (Intel Xeon).", "Our DFT code, HSE06 single point, 3 runs (cell with vacuum): from 24 min (48 atoms, 6 k-points) to 37 min (72 atoms, 3 k-points) on 16 vCPUs (AMD EPYC), summing to 95 min.", "Together these used 52 vCPU-hours.", "These runs were for 9 cuts of its faces together."]}}